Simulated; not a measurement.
{"property": "binding of a point defect to a dislocation", "host": "GaAs", "host_structure": "zinc-blende", "dislocation": "perfect 60° dislocation", "burgers_vector": "1/2⟨110⟩, 4.01 Å long", "line": "⟨110⟩", "glide_plane": "{111}", "core": "Ga core", "form": "glide set, with a 5/7 ring and a single period (rings as seen along the line)", "defect": "Bi in place of As", "series": ["Substitutes for As, and its vacancy, at the perfect 60° dislocation (Ga core) in GaAs, by defect", "Bi in place of As at the dislocations of GaAs, by dislocation"], "definition": "The defect's energy in the perfect crystal less that at its best place found at the core, each over the same cell without it, so that a positive value means attraction. The defect is defined by the atoms added and removed, and may take any shape. The main value has the Fermi level at the middle of each method's own gap, and on each side the charge that HSE06 makes stable there, among those found. The cores' own bands keep their filling.", "cell": "A periodic cell of 576 atoms, 16.0 Å long along the line, has two straight dislocations of opposite sign. Each lies 20 Å from the nearest other, and the cell was strained to cancel its mean stress, except along the line. They were begun undissociated, and the cell is too small for widely split partials. The two cores are chemically unlike, and can carry opposite charges, which shifts each one's electrostatic potential. One dislocation takes the defect.", "method": "Plane-wave PAW DFT in our DFT code, at 0 K, with no vibrations or spin–orbit coupling. Every run has a cutoff of 330 eV (the middle of its fade, and below the program's default for many elements), with our DFT code's larger frozen core for As, and Gaussian smearing of 0.01 eV. r²SCAN relaxed the structures, at its own lattice. The values in HSE06 and a dielectric-dependent r²SCAN hybrid (8.6% exact exchange, which is 1/ε∞ in r²SCAN) are single points on those. Each supercell's energy follows our DFT code's search for lower electronic states, magnetic ones included. The reference is a perfect supercell of 576 atoms with the same length along the line. Forces are under 0.02 eV/Å, at the k-point (¼, ¼, ¼). Charged cells have Kumagai and Oba's correction, with r²SCAN's static permittivity (a mean of 13.7), and the two cells are aligned by the potential at the atoms farthest from the cores. A charge counts only where our own test finds its carriers bound to the defect, and not spread through the cell or along a core. A carrier that only a hybrid's own relaxation would trap is missed.", "search": "At the core the learned potential PET-MAD made 57 relaxations, from unlike sites and from random leaps. At each charge of the main search another learned potential relaxed 37 starts. DFT relaxed 11 structures: the lowest of those and some sites picked for their strain or bonding, and at other charges its own lowest and some with a bond opened. The perfect crystal was searched likewise, with 3 in DFT.", "known_errors": "This kind of calculation missed its small check against measurements. In Si, r²SCAN binds neutral O 44% and neutral B 90% more strongly than measured, and neutral Au 53% more weakly, though measurements average over sites. A weaker check of sites, mostly against images of nitride alloys, passed with 9 of 10: in eight cases in GaN, AlN and diamond (four from one experiment) r²SCAN puts the solute on the observed side of the core, as its size alone would, and in GaN it picks the dislocation that gathers more Al, but not the one that gathers more Mg. Binding energies in other hosts, and the charge levels, are unchecked. In 15 repeats, a cell with 1.8 times the atoms changed r²SCAN's binding by 0.025 eV (3%) on average, and by up to 0.08 eV (20%) for a charged dopant in GaAs. In 5, a longer line changed it by 0.016 eV (1%) on average. In 29 random cases, two searches from different seeds, one twice as wide and neither with exchanges of atoms, gave main values within 0.05 eV in 25. For a vacancy and an interstitial in SiC they differed by 0.6 and 0.7 eV (19 and 66%). In 6 cases the energy at some charge differed by over 0.1 eV, so the other charges and the levels are less sure. On 67 bindings in 14 semiconductors, r²SCAN in VASP differed by 0.024 eV (2%) on average, and at most by 0.18 eV (43%), for Cu in InP. That leaves out five in which VASP ended in another spin state, and those in which it gave no value. In 58 tests of r²SCAN, PBEsol and RPBE on small cells, these settings gave forces within 0.5% of those at 600 eV with the default cores.", "charge": {"at_the_core": 0, "in_the_perfect_crystal": 0}, "binding_energy_eV": {"r²SCAN": 0.81, "HSE06": 0.8, "dielectric-dependent r²SCAN hybrid": 0.82}, "agreement": "All find attraction. They span 0.02 eV, or 2% of their mean size.", "by_charge": {"+2": {"r²SCAN at the core": "leaves holes in a band", "r²SCAN in the perfect crystal": "leaves holes in a band"}, "0": {"r²SCAN at the core": "4 Ga at 2.67–2.82 Å, 0.0 μB", "r²SCAN in the perfect crystal": "4 Ga at 2.64 Å, 0.0 μB", "binding_eV": {"r²SCAN": 0.81, "HSE06": 0.8}}, "−2": {"r²SCAN at the core": "leaves electrons in a band", "r²SCAN in the perfect crystal": "leaves electrons in a band"}}, "charge_levels": {"about": "Transitions between the charges that count, in eV above the perfect crystal's valence edge, so with no shallow, hydrogen-like ones. HSE06 has only the charges that r²SCAN makes stable in or near its gap, at the core or in the crystal. The core's are given only within the window in which the clean core stays neutral, as judged by the clean array's bands and by opening or forming a bond to trap two carriers, with like trials of one.", "r²SCAN": {"crystal's_gap": 0.96, "in_the_perfect_crystal": "none found", "window": [0.16, 0.72], "at_the_core": "none found", "binding_eV_with_the_Fermi_level_at_the_window's_ends": [0.81, 0.81]}, "HSE06": {"crystal's_gap": 1.36, "in_the_perfect_crystal": "none found", "window": [0.17, 1.08], "at_the_core": "none found", "binding_eV_with_the_Fermi_level_at_the_window's_ends": [0.8, 0.8]}}, "by_place": {"about": "r²SCAN's binding at each unlike place that it relaxed, with the charge 0 there and in the perfect crystal.", "columns": ["x from the core's middle (Å)", "y", "the clean site's volume (% over the crystal's)", "nearest atoms", "binding (eV)"], "rows": [[0.0, -3.3, 15.2, "4 Ga at 2.67–2.82 Å", 0.81], [-3.8, -3.6, 4.0, "4 Ga at 2.66–2.73 Å", 0.37], [3.6, -3.6, 4.1, "4 Ga at 2.66–2.75 Å", 0.36], [-2.2, -0.4, 2.1, "4 Ga at 2.59–2.73 Å", 0.15], [-9.8, 9.5, 0.2, "4 Ga at 2.64–2.65 Å", 0.02, "between the dislocations"], [-0.5, 3.0, -5.9, "4 Ga at 2.61–2.70 Å", -0.26]]}, "structures_in_r²SCAN": {"about": "Of the main states. Atoms are given in Å from the guest, with z along the line, and at the core y normal to {111}. The crystal's nearest neighbours are 2.45 Å apart. A Löwdin charge depends on its basis, and suits only a comparison of the two places.", "clean_core": {"period_ang": 4.01, "in_8.02_ang_of_line": {"rings_of_3_4_5_or_7_atoms": {"5": 2, "7": 6}, "atoms_without_their_four_usual_neighbours": {"Ga bonded to 2 As and 1 Ga": 2, "Ga bonded to 3 As and 1 Ga": 2}}, "shortest_and_longest_bonds_ang": {"Ga–As": [2.38, 2.65], "Ga–Ga": [2.42, 2.42]}, "least_and_greatest_bond_angle_deg": [93, 143]}, "at_the_core": {"ang_from_the_core's_middle": 3.3, "side": "away from the extra half-plane (stretched)", "clean_site's_Voronoi_volume_percent_over_the_crystal's": 15.2, "clean_site's_neighbours": {"Ga": 4}, "electron's_potential_energy_at_the_clean_site_over_the_far_atoms'_eV": -0.29, "nearest_atoms": "4 Ga at 2.67–2.82 Å", "ang_off_its_site": 0.09, "host_atoms_that_moved_over_0.3_bonds": 0, "Lowdin_charge_e": 0.18, "moment_added_to_the_cell_muB": 0.0, "atoms": ["Bi 0.00 0.00 0.00", "Ga -1.53 0.66 2.09", "Ga -0.08 -2.76 0.12", "Ga -1.55 0.67 -2.19", "Ga 2.70 0.70 0.36", "As -0.06 -0.06 -4.02", "As 3.69 -0.26 -1.68", "As -0.06 -0.06 4.07", "As -2.15 3.06 1.65", "As 1.10 -3.55 -1.88", "As -3.83 -0.28 1.92", "As 1.10 -3.55 2.17", "As -2.45 -3.58 0.05", "As -3.84 -0.28 -2.13", "As 3.69 -0.27 2.39"]}, "in_the_perfect_crystal": {"nearest_atoms": "4 Ga at 2.64 Å", "ang_off_its_site": 0.0, "host_atoms_that_moved_over_0.3_bonds": 0, "Lowdin_charge_e": 0.2, "moment_added_to_the_cell_muB": 0.0, "relaxation_volume_from_the_cell's_pressure_ang3": 15.7, "atoms": ["Bi 0.00 0.00 0.00", "Ga -1.25 0.88 2.15", "Ga -1.25 0.88 -2.15", "Ga 0.00 -2.64 0.00", "Ga 2.49 0.88 0.00", "As 0.00 0.00 4.05", "As 0.00 0.00 -4.05", "As 3.52 0.00 2.03", "As 1.17 -3.32 2.03", "As 3.52 0.00 -2.03", "As 1.17 -3.32 -2.03", "As 2.35 3.32 0.00", "As -2.35 -3.32 0.00", "As -3.52 0.00 -2.03", "As -1.18 3.32 -2.03", "As -1.18 3.32 2.03", "As -3.52 0.00 2.03"]}}, "run_times": ["r²SCAN relaxation of the host alone in the dipole's cell, with a search for lower electronic states, in our DFT code (576 atoms): 45 s on one H200.", "a search of a defect's sites and shapes, with the learned potential PET-MAD, 2 runs (576 atoms): 198 to 291 s each on 16 vCPUs (AMD EPYC).", "r²SCAN relaxation of the defect in the dipole's cell, with a search for lower electronic states, in our DFT code, 11 runs (576 atoms): 48 to 83 s each on one H100.", "relaxations with a learned potential, and not DFT, 6 runs (576 atoms): 3 to 11 s each on one shared H100.", "HSE06 single point of the defect in the dipole's cell, with a search for lower electronic states, in our DFT code (576 atoms): 103 s on one H100.", "HSE06 single point of the host alone in the dipole's cell, with a search for lower electronic states, in our DFT code (576 atoms): 92 s on one H200.", "r²SCAN relaxation of carriers that the clean core traps, in the dipole's cell, with a search for lower electronic states, in our DFT code, 5 runs (576 atoms): 67 to 129 s each on one H100.", "r²SCAN relaxation of carriers that the clean core traps, in the dipole's cell, with a search for lower electronic states, in our DFT code (576 atoms): 73 s on one H200.", "dielectric-dependent r²SCAN hybrid single point of the defect in the dipole's cell, with a search for lower electronic states, in our DFT code (576 atoms): 131 s on one H100.", "dielectric-dependent r²SCAN hybrid single point of the host alone in the dipole's cell, with a search for lower electronic states, in our DFT code (576 atoms): 111 s on one H200.", "r²SCAN relaxation of the host alone in the perfect supercell, with a search for lower electronic states, in our DFT code (576 atoms): 41 s on one H100.", "r²SCAN relaxation of the defect in the perfect supercell, with a search for lower electronic states, in our DFT code, 3 runs (576 atoms): 45 to 57 s each on one H200.", "HSE06 single point of the defect in the perfect supercell, with a search for lower electronic states, in our DFT code (576 atoms): 88 s on one H200.", "HSE06 single point of the host alone in the perfect supercell, with a search for lower electronic states, in our DFT code (576 atoms): 87 s on one H200.", "dielectric-dependent r²SCAN hybrid single point of the defect in the perfect supercell, with a search for lower electronic states, in our DFT code (576 atoms): 126 s on one H100.", "dielectric-dependent r²SCAN hybrid single point of the host alone in the perfect supercell, with a search for lower electronic states, in our DFT code (576 atoms): 114 s on one H200."]}